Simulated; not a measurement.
{"formula": "Mg2InNbO6", "space_group": "R3", "property": "band gap's change with temperature", "method": {"name": "the non-adiabatic theory of Allen, Heine and Cardona, with r²SCAN's electrons and harmonic phonons from displaced atoms in a supercell, and a learned potential's thermal expansion", "program": "VASP 6.6.1, with our DFT code for the Born charges, the electronic permittivity and the expansion's effect on the gap; UPET 0.3.1 for the learned potentials; phonopy 4.13.0 to test the phonons; and our own scripts for the force constants, the longest polar waves, Fröhlich's estimate and the expansion", "known_error": "In our tests on tetrahedral group IV, III–V and II–VI semiconductors, 12 slopes near 300 K were typically 12% off measurement, mostly too gentle, and 15 zero-point shifts 40% off (most against the values in Miglio et al., arXiv:2011.12765), mostly too large in size, but other crystals may err far more: in LiH the method missed nearly all of the gap's measured fall from 0 to 300 K."}, "notes": ["Each shift, and each change of the cell, is from the static crystal, whose atoms are at rest. A band edge's shift is positive upward in energy. The edges' wave vectors are the ground state's, and a real or warm crystal may order its valleys otherwise. Excitons, spin–orbit coupling and the phonons' anharmonicity are left out.", "The thermal expansion is by the quasi-harmonic approximation to first order, in the learned potential PET-OMAD, on a structure that the potential relaxed and DFT didn't. Its strains are put on the cell that is given, and DFT gives their effect on the gap.", "Such potentials' expansions are typically 10 to 20% off measurement, and sometimes far more, and they often err on which axis expands more.", "The phonons were calculated in one supercell, of 80 atoms and with one wave vector for its electrons, and interpolated to a mesh of 16×16×16, with a correction for longer polar waves.", "A broadening of the levels by 20 meV leaves the polar phonons' part of the slope unsure by about 20%, and usually too steep.", "The interpolation has the atoms' dipoles but not their quadrupoles, which overstates the piezoelectric coupling to sound, and can steepen the gap's fall by a few hundredths of a meV/K.", "Fröhlich's binding, αħω, is what the field of the polar phonons alone would give a carrier at its band edge, and is only for comparison. Its mass is the square of the mean of √m over directions and over the edge's bands, a polar phonon's energy from the edge.", "A band edge's k is in the reciprocal vectors of the cell that is given.", "The gap at 300 K is the ground state's gap plus the shift, so it has that gap's error.", "The remaining notes are on the crystal's structure and ground state.", "In a wide-gap oxide of Ti, V, Nb, Ta, Mo or W, the gap in r²SCAN is typically 0 to 15% below the measured edge of absorption, by our tests."], "structure": {"cell": {"a": 5.243, "c": 14.12}, "sites": [["Mg", "3a", 0, 0, 0], ["Mg", "3a", 0, 0, 0.4976], ["In", "3a", 0, 0, 0.7128], ["Nb", "3a", 0, 0, 0.207], ["O", "9b", 0.01, 0.7148, 0.1064], ["O", "9b", 0.0275, 0.3426, 0.2678]], "relaxed_in": "r²SCAN", "starting_structure": "a calculated one from the Alexandria database"}, "values": {"slope_at_300_K_meV_per_K": -0.69, "zero_point_shift_meV": -569, "shift_at_300_K_meV": -666, "change_from_0_to_300_K_meV": -97, "band_gap_at_300_K_in_r²SCAN_eV": 3.18, "by_vibrations_at_a_fixed_lattice": {"slope_at_300_K_meV_per_K": -0.63, "zero_point_shift_meV": -550, "shift_at_300_K_meV": -640}, "by_thermal_expansion": {"slope_at_300_K_meV_per_K": -0.05, "zero_point_shift_meV": -19, "shift_at_300_K_meV": -26}, "valence_edge_at_a_fixed_lattice": {"at": "a point near k = (0, 0, 0.71)", "slope_at_300_K_meV_per_K": 0.4, "zero_point_shift_meV": 295, "shift_at_300_K_meV": 355}, "conduction_edge_at_a_fixed_lattice": {"at": "the zone-boundary point k = (0, 0.5, 1)", "slope_at_300_K_meV_per_K": -0.23, "zero_point_shift_meV": -255, "shift_at_300_K_meV": -285}, "frohlich_coupling": {"hole": 3.8, "electron": 2.8}, "frohlich_binding_meV": {"hole": 297, "electron": 222}, "frohlich_mass_m_e": {"hole": 2.5, "electron": 1.4}, "mean_electronic_permittivity": 4.2, "mean_static_permittivity": 16.5, "mean_polar_phonon_meV": 79, "mean_phonon_meV": 46, "rms_displacement_along_one_axis_pm": {"O": {"0 K": 5.4, "300 K": 7.4}, "Mg": {"0 K": 5.0, "300 K": 7.3}, "Nb": {"0 K": 3.1, "300 K": 5.7}, "In": {"0 K": 3.3, "300 K": 6.3}}, "volume_change_in_a_learned_potential_percent": {"0 K": 0.81, "300 K": 1.12}, "axes_change_at_300_K_in_a_learned_potential_percent": {"a": 0.36, "c": 0.4}}, "ground_state": {"method": "r²SCAN", "program": "our DFT code", "energy_above_hull_meV_per_atom": 26, "band_gap_eV": 3.84, "magnetic_order": "none"}, "notes_on_the_results": {"notes": ["A second learned potential, PET-MAD, gives its own expansion, likewise of a structure that it relaxed, which moves the gap by −23 meV at 0 K and −34 meV at 300 K, with a slope of −0.071 meV/K.", "Halving that mesh moves the shifts at 0 and 300 K by 5 and 8 meV, and the slope by 0.05 meV/K.", "In VASP's runs for the vibrations, the gap between the wave vectors of the ground state's edges is 3.82 eV before any shift."]}, "run_times": {"this_property": ["Our DFT code, r²SCAN single point, 8 runs (10 atoms): from 7 s (98 k-points) to 17 s (7×7×7 k-mesh) on 4 vCPUs (Intel Xeon), summing to 1.9 min.", "Our DFT code, r²SCAN DFPT permittivity and Born charges with their ground state (10 atoms, 98 k-points, further k-points of its own for the field's response): 8 s on 16 vCPUs (AMD EPYC).", "The learned potential PET-OMAD, relaxation, and quasi-harmonic phonons in supercells (10-atom unit cell): 54 s on 4 vCPUs (AMD EPYC).", "Our DFT code, r²SCAN single point with band energies, 11 runs (10 atoms, 98 k-points): from 7 s (bands at 1 k-point) to 23 s (bands at 53 k-points) on 4 vCPUs, summing to 2.5 min.", "The learned potential PET-MAD, relaxation, and quasi-harmonic phonons in supercells (10-atom unit cell): 58 s on 4 vCPUs (Intel Xeon)."]}}